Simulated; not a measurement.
{"formula": "AgInO2", "space_group": "R-3m", "property": "the band gap in LAK, TASK, mTASK or HLE17, semilocal stand-ins for a hybrid", "method": {"name": "a meta-GGA made for gaps, starting from the crystal as relaxed in r²SCAN", "program": "VASP 6.6.1", "settings": {"functional": "LAK"}, "run_in": "LAK", "in_general": "Each meta-GGA is self-consistent on the ground state's structure and magnetic order, without spin–orbit coupling. In our tests against measured gaps, mean errors for s–p semiconductors and wide-gap insulators were: TASK +0.1 and −0.5 eV, mTASK +0.4 and +0.5, LAK −0.2 and −2.4, HLE17 −0.3 and −1.7, and r²SCAN −0.6 and −2.5. All were low for oxides with empty d shells, and TASK averaged −0.7 in oxides and fluorides. VASP gives the levels, and our own scripts find the band edges. Any check in GPAW calls Libxc through a wrapper of our own for LAK and HLE17, and makes some of its PAW files afresh."}, "values": {"band_gap_in_LAK_in_eV": 0.99, "excess_of_the_least_direct_gap_over_the_band_gap_in_LAK_in_eV": 0.79}, "structure": {"cell": {"a": 3.284, "c": 18.951}, "sites": [["Ag", "3a", 0, 0, 0], ["In", "3b", 0, 0, 0.5], ["O", "6c", 0, 0, 0.11]], "relaxed_in": "r²SCAN", "starting_structure": "a measured one from the Crystallography Open Database"}, "notes_on_the_results": {"notes": ["Band gap in LAK, by VASP, on the structure that r²SCAN gave: 0.99 eV, indirect, from a point near k = (0.17, 0.42, 1) to Γ. The least direct gap is 1.78 eV, at Γ. Here k is in the reciprocal axes of the conventional cell.", "Band gap in r²SCAN itself, by our DFT code in the ground state: 0.73 eV, indirect, from a point near k = (0.16, 0.42, 1) to Γ."]}, "run_times": {"this_calculation": ["VASP, LAK ground state and band-edge search (4 atoms, 432 k-points): 87 s on 16 vCPUs (AMD EPYC)."]}}